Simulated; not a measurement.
{"formula": "AgCuIn2S4", "space_group": "I-42m", "property": "elastic stiffness", "method": {"name": "r²SCAN, from the stresses under strains of about 1% with the atoms relaxed, at 0 K", "program": "dft", "known_error": "In our tests of r²SCAN on semiconductors and insulators without moments, the bulk modulus was typically 6% from the measured one (167 crystals), and the shear modulus 4%, mostly too high (57)."}, "notes": ["The constants are the independent ones, in Voigt's notation, with x along a and y in the plane of a and b.", "The first three moduli are a polycrystal's, as Hill's means of Reuss's and Voigt's bounds, and they give the sound speeds and the Debye temperature. The hydrostatic bulk modulus is a single crystal's, in the limit of zero pressure. The minimum conductivity is Cahill's estimate of what vibrations alone would carry in the same solid fully disordered, at high temperature, and isn't the crystal's.", "An elastically stable crystal can still have unstable vibrations.", "The remaining notes are on the crystal's structure and ground state.", "r²SCAN puts Cu's and Ag's filled d levels too high, so such a compound's gap is typically 0.6 to 1.1 eV too narrow, and can close."], "structure": {"cell": {"a": 5.681, "c": 11.296}, "sites": [["Ag", "2a", 0, 0, 0], ["Cu", "2b", 0, 0, 0.5], ["In", "4d", 0, 0.5, 0.25], ["S", "8i", 0.2316, 0.2316, 0.3803]], "relaxed_in": "r²SCAN", "starting_structure": "a calculated one from the Alexandria database"}, "values": {"bulk_modulus_GPa": 67.2, "shear_modulus_GPa": 21.0, "young_modulus_GPa": 57.0, "poisson_ratio": 0.36, "elastically_stable": true, "elastic_constants_GPa": {"C11": 84.9, "C12": 62.1, "C13": 57.8, "C33": 80.6, "C44": 29.2, "C66": 32.5}, "density_g_per_cm3": 4.82, "hydrostatic_bulk_modulus_GPa": 67.1, "bulk_modulus_bounds_GPa": [67.1, 67.3], "shear_modulus_bounds_GPa": [18.9, 23.0], "universal_anisotropy_index": 1.1, "bulk_over_shear_modulus": 3.21, "young_moduli_along_x_y_z_GPa": [33.6, 33.6, 35.1], "linear_compressibilities_along_x_y_z_per_TPa": [4.41, 4.41, 6.08], "longitudinal_sound_speed_km_per_s": 4.44, "transverse_sound_speed_km_per_s": 2.08, "mean_sound_speed_km_per_s": 2.35, "debye_temperature_K": 246, "minimum_lattice_thermal_conductivity_W_per_m_K": 0.6}, "ground_state": {"method": "r²SCAN", "program": "dft", "energy_above_hull_meV_per_atom": 6, "magnetic_order": "none"}, "run_times": {"this_property": ["r²SCAN relaxation in a fixed cell for the elastic constants, 5 runs (8 atoms, 12×12×12 k-mesh): from 37 s (2 steps) to 5.1 min (6 steps) on 16 vCPUs (AMD EPYC), summing to 14 min.", "r²SCAN single point for the elastic constants (8 atoms, 12×12×12 k-mesh): 19 s on 16 vCPUs (AMD EPYC).", "Together these used 3.8 vCPU-hours."]}}